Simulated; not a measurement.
{"formula": "Sr(VO)2(PO4)2·4H2O", "space_group": "Cc", "property": "orbital make-up of the electronic states", "method": {"name": "r²SCAN+U (U = 1 eV on V), with Löwdin's projections of the states", "program": "our DFT code", "known_error": "In our tests on eleven compounds of Cr to Ni, VASP's U, which acts on other orbitals than our DFT code's, gave the d states 1 to 9 points more of the valence edge, in one made the lowest empty state another band's, and moved the d states' centre up by up to 0.4 eV and the anion's p down by up to 0.6 in the five where those were compared, while another choice of orbitals often changes a share by 10 to 60% of itself."}, "notes": ["Our DFT code projects the states on free atoms' orbitals, made orthogonal by Löwdin's method, and our own script averages over energy, so counts and shares are approximate.", "A shell's centre is the mean energy of the middle 80% of its filled states, over all its element's atoms, and its marks are the means around their 10% and 90% points. Its count includes its share of the bonds, so a formally empty shell has one too.", "What a shell has below the lowest energy that is counted, as in the 2s bands of N, O and F, is left out, so its count can be short.", "Energies are from the valence-band top, and states are counted down to −12 eV. A shell may have gaps between its marks, so its centre is a mean and needn't be a level. Weight in a distant band can pull a mark far out, and the centre too.", "The U lowers the filled states of the shell that it acts on and raises the empty ones, so these figures depend on its size.", "The shares of the highest filled and the lowest empty state are means over any states that are degenerate with them. Those within 0.3 eV can differ, since a flatter band nearby can outweigh that state.", "The rest of the states lies in shells that aren't named, such as most elements' outer s, or in no orbital, as between the atoms. Most metals' empty p shells aren't projected on, so their neighbours' counts and shares take in part of that weight.", "The empty d shell of Sr is projected on for the shares, and not for the counts.", "The d shell of Sr is wide enough to take in part of the neighbours' states, so its weight in the filled states can be too high.", "The remaining notes are on the crystal's structure and ground state.", "r²SCAN+U can choose the wrong magnetic order, or give one to a crystal that really has none.", "A U can give moments to a compound with one d electron that really has none, as it does the metal SrVO₃, and VO₂, whose ions really pair."], "caution": "The crystal's structure or ground state is in some doubt; see the notes after the results.", "values": {"filled_shells": {"V 3d": {"electrons_per_atom": 3.0, "centre_eV": -3.45, "lower_mark_eV": -6.6, "upper_mark_eV": -0.2}, "H 1s": {"electrons_per_atom": 0.4, "centre_eV": -8.56, "lower_mark_eV": -9.6, "upper_mark_eV": -5.7}, "P 3p": {"electrons_per_atom": 1.0, "centre_eV": -6.56, "lower_mark_eV": -7.5, "upper_mark_eV": -4.1}, "O 2p": {"electrons_per_atom": 5.0, "centre_eV": -4.51, "lower_mark_eV": -8.3, "upper_mark_eV": -2.4}}, "shares_within_0.3_eV_of_the_valence_band_top_percent": {"V 3d": 73, "O 2p": 25, "P 3p": 1, "the rest": 2}, "shares_within_0.3_eV_of_the_conduction_band_bottom_percent": {"V 3d": 71, "O 2p": 24, "Sr 4d": 1, "the rest": 4}, "shares_of_the_highest_filled_state_percent": {"V 3d": 68, "O 2p": 31, "the rest": 1}, "shares_of_the_lowest_empty_state_percent": {"V 3d": 71, "O 2p": 22, "Sr 4d": 1, "the rest": 5}, "other_spins_edge_below_the_valence_band_top_eV": 1.43, "other_spins_edge_above_the_conduction_band_bottom_eV": 0.74, "top_and_bottom_have_opposite_spins": false}, "structure": {"cell": {"a": 9.015, "b": 8.996, "c": 12.818, "beta": 100.48}, "sites": [["Sr", "4a", 0.0067, 0.1902, 0.0009], ["V", "4a", 0.1226, 0.1098, 0.7044], ["V", "4a", 0.1484, 0.3853, 0.2925], ["H", "4a", 0.0575, 0.144, 0.4488], ["H", "4a", 0.2254, 0.5014, 0.5004], ["H", "4a", 0.2049, 0.0682, 0.5059], ["H", "4a", 0.1967, 0.3403, 0.5409], ["H", "4a", 0.3415, 0.288, 0.0595], ["H", "4a", 0.2966, 0.3166, 0.9345], ["H", "4a", 0.4176, 0.0039, 0.4323], ["H", "4a", 0.4327, 0.0248, 0.0549], ["P", "4a", 0.386, 0.1403, 0.2455], ["P", "4a", 0.3864, 0.3598, 0.7478], ["O", "4a", -0.002, 0.4619, 0.8169], ["O", "4a", 0.0044, 0.2287, 0.3264], ["O", "4a", 0.0992, 0.0874, 0.5135], ["O", "4a", 0.111, 0.3689, 0.1663], ["O", "4a", 0.1381, 0.1164, 0.8306], ["O", "4a", 0.2136, 0.3957, 0.4786], ["O", "4a", 0.2591, 0.315, 1.0008], ["O", "4a", 0.2588, 0.0533, 0.1765], ["O", "4a", 0.277, 0.2558, 0.6757], ["O", "4a", 0.3053, 0.4561, 0.8186], ["O", "4a", 0.3243, 0.2442, 0.323], ["O", "4a", 0.3886, 0.0404, 0.4977], ["O", "4a", 0.4599, 0.4544, 0.6705], ["O", "4a", 0.4655, 0.2278, 0.167]], "relaxed_in": "r²SCAN+U (U = 1 eV on V)", "starting_structure": "a measured one from the Crystallography Open Database"}, "ground_state": {"method": "r²SCAN+U", "program": "our DFT code", "energy_above_hull_meV_per_atom": 0, "magnetic_order": "ferromagnetic", "kind_of_order_is_decided_in_this_method": false}, "notes_on_the_results": {"notes": ["The remaining notes are on the crystal's structure and ground state.", "The magnetic order is undecided, since the lowest states are too close to rank with confidence.", "The gap depends on the order: in r²SCAN+U and on the same k-points, another state, with opposed spins and no net moment, has a gap that is 0.23 eV wider.", "The electrons with a U may settle in several states, and this is the lowest that a search found in this cell."]}, "run_times": {"this_property": ["Our DFT code, r²SCAN+U single point with density of states, 2 runs (54 atoms, 48 k-points, 405-point k-mesh for the density of states, spin-polarised): 12 to 15 min each on 16 vCPUs (AMD EPYC).", "Of these, the runs added for the analysis of the shells (methods run: r²SCAN+U) used 3.3 vCPU-hours.", "Of these, the runs added for the analysis of the band edges (methods run: r²SCAN+U) used 3.9 vCPU-hours.", "A calculation may also rest on runs that weren't added for it."]}}